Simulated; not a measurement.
{"material": "amorphous SiO₂/largely crystalline HfO₂ with an oxide layer of 50% Ag and 50% Sr, at 10.9×10¹⁴ cations/cm²", "family": "thinner and thicker dipole layers between amorphous silica and largely crystalline hafnia", "design": {"dopant": "Ag", "codopant": "Sr", "share": 50, "cations": 12}, "added_cations_1e14_per_cm2": {"Ag": 5.44, "Sr": 5.44}, "method": "Learned potentials made this structure. NEP89 quenched the two films, and PET-MAD relaxed them, and then, with every mass set to 25 u, melted the middle of the stack at 5000 K, held it at 3200 K for 4.5 ps, cooled it to 1400 K in 9 ps and then to 100 K, and relaxed it. r²SCAN at 500 eV (PAW, Γ point, dipole correction) then relaxed it for up to 12 steps, towards 0.12 eV/Å. Atoms tagged 0 stayed where the potentials put them, and those tagged 2 moved as one body. The undoped stacks' and crystalline oxides' values were calculated beforehand in the DFT code, with the same PAW files. A threshold shift is the vacuum step of a blank, which is the same stack with a layer of HfO₂, less this stack's. The blank's layer has as many cations as this one. What HSE06 adds to the blank is taken from a blank with eight. No cell was tested for whether bonds still join the silica to the hafnia.", "check_against_measurements": "At this dose the method failed its check. With La, Al and Y, mean shifts from the blank were 0.37 V off, where predicting no shift gives 0.29, though the three came out in the measured order. From the stack with no layer, which wasn't the check's zero, they were 0.20 V off. The measured values were interpolated or scaled from other doses, and the other elements and quantities are unchecked at this one. No measured shift was compared for Ag. Measured with Sr alone, in other stacks: the most negative of five caps of unknown dose (Kirsch et al., Applied Physics Letters, 2008), whose shifts were 0.25 to 0.6 V in size (Sivasubramani et al., VLSI Symposium 2007).", "limits": "There is no silicon channel, gate metal or fixed charge, and the layer was put at the interface by hand. The potentials have no explicit long-range electrostatics. PET-MAD's energies favour large dipoles more than r²SCAN's do, so it probably exaggerates differences between layers. The slab's free faces can set its gap. The melt's height is fixed by an assumed volume for each oxide, which the added thickness mostly repeats.", "note": "This is one small glass. Its step scatters from glass to glass by 0.6 to 1.2 V, depending on the layer, so only the mean of many is a prediction. A state's shares are as the DFT code divides it among the atoms, and another division would give other shares.", "zero_of_the_shifts": "The blank only adds HfO₂ to HfO₂, which should shift nothing, yet its vacuum step lies 0.41 ± 0.05 V from that of the stack with no layer, for an unknown cause. So the zero of these shifts is unsure by about that much, and those from the blank were mostly more negative than the measured ones.", "threshold_shift_of_all_cells_V": {"mean": -1.502, "standard_error": 0.084, "cells": 121, "mean_from_the_stack_with_no_layer": -1.075}, "r2SCAN": {"vacuum_step_hafnia_less_silica_eV": -1.362, "slab_gap_eV": 1.209, "highest_filled_state_shares": {"O": 0.48, "Si": 0.02, "Hf": 0.01, "Ag": 0.48, "Sr": 0.01}, "lowest_empty_state_shares": {"O": 0.31, "Si": 0.02, "Hf": 0.02, "Ag": 0.64, "Sr": 0.01}, "threshold_shift_V": -0.583, "largest_force_left_eV_per_angstrom": 0.229, "dopants": {"Ag": {"effective_coordination_number": 2.65, "oxygen_bond_angstrom": 2.266, "share_of_its_oxygens_on_Si": 0.69, "share_of_its_oxygens_on_Hf": 0.38}, "Sr": {"effective_coordination_number": 6.17, "oxygen_bond_angstrom": 2.567, "share_of_its_oxygens_on_Si": 0.33, "share_of_its_oxygens_on_Hf": 0.73}}, "Si_O_Si_bridges": 43, "oxygens_on_one_Si": 10, "O_O_bonds": 0}, "structure_from_the_learned_potentials": {"cell_angstrom": [10.5, 10.5, 30.0], "elements": "O O O O O Si Si O O O O O O O Si O O Si O O O Si Si Si Si O O Si O O O Si O Si O O O O O O O Si O O O Si O Si O O Si Si O O Si O Si O O Si Si O O O Si O Si O O Si O Si Hf Hf Hf Hf Hf O O O O Hf O O Hf O Hf Hf Hf O O O O Hf O Hf O O O O O O O O O O O O O O O Hf Hf O Hf O Hf O O O Hf O Hf O O O O Hf O Hf O Hf Hf Hf O O O O O O O O O Hf O O Ag Ag Sr O Ag Sr O O Sr Sr O Sr O O Ag Ag Sr Ag O", "tags": "111011110011111000011110100010110000011011011000010000010010110001100001212121212122212122111222111222212211211212212212111122111111212212212211111111111111111111111", "positions_angstrom": [[3.773, 9.034, 12.462], [2.554, 7.683, 10.581], [2.041, 4.764, 10.203], [6.349, 4.383, 5.839], [6.898, 9.069, 9.209], [3.462, 7.472, 11.943], [1.785, 3.854, 11.532], [4.911, 6.8, 11.623], [3.03, 7.819, 6.191], [0.044, 4.913, 8.57], [0.06, 0.456, 9.742], [5.626, 2.807, 12.967], [7.543, 0.133, 11.301], [7.262, 5.472, 11.956], [2.882, 10.336, 12.025], [4.617, 9.996, 6.36], [5.6, 1.878, 5.845], [1.66, 4.864, 8.626], [2.139, 3.711, 7.594], [2.655, 6.688, 13.026], [7.26, 8.041, 11.597], [4.344, 2.546, 11.985], [2.493, 8.901, 9.508], [7.954, 4.515, 6.103], [6.463, 6.634, 11.166], [3.749, 8.804, 8.54], [10.024, 2.492, 7.525], [2.183, 3.877, 5.973], [7.148, 2.87, 9.383], [4.959, 3.397, 7.919], [1.476, 10.388, 12.835], [0.066, 1.77, 10.597], [3.728, 3.622, 5.543], [8.817, 10.15, 6.239], [9.662, 0.844, 5.508], [1.021, 2.878, 5.377], [1.15, 9.013, 8.538], [3.793, 1.091, 12.451], [6.519, 6.539, 9.534], [2.187, 6.271, 8.031], [0.548, 4.224, 12.552], [6.502, 2.54, 14.36], [5.723, 0.973, 8.318], [9.304, 8.768, 10.138], [2.625, 10.243, 10.431], [6.803, 7.678, 8.39], [1.872, 5.429, 5.564], [10.202, 9.527, 9.022], [5.679, 7.827, 7.221], [1.534, 2.356, 10.899], [5.149, 3.364, 6.291], [10.038, 2.383, 5.897], [9.385, 9.998, 7.741], [8.171, 4.303, 7.719], [5.798, 0.552, 6.736], [4.817, 2.476, 10.448], [9.48, 3.697, 8.467], [8.848, 3.365, 5.357], [9.938, 1.46, 12.091], [4.233, 8.568, 7.026], [7.759, 9.258, 10.574], [9.65, 2.987, 9.98], [7.244, 10.468, 6.356], [8.555, 5.945, 5.587], [9.135, 7.288, 6.306], [3.223, 3.68, 12.287], [5.697, 2.448, 9.024], [8.223, 7.359, 7.665], [0.26, 7.228, 6.484], [1.817, 6.752, 6.519], [8.934, 8.699, 5.505], [0.132, 0.652, 13.364], [1.149, 1.346, 24.207], [8.499, 4.725, 20.17], [3.743, 3.097, 23.122], [8.37, 8.451, 20.187], [8.992, 6.596, 23.098], [9.162, 2.946, 16.243], [2.627, 4.845, 22.826], [8.965, 2.88, 20.937], [7.872, 4.847, 22.814], [4.784, 5.056, 20.206], [5.114, 3.101, 24.595], [7.556, 10.091, 24.632], [6.408, 1.345, 24.218], [8.882, 10.281, 20.98], [3.744, 6.598, 23.119], [9.973, 3.538, 14.466], [8.99, 10.096, 23.098], [2.3, 3.094, 24.643], [0.424, 4.768, 15.731], [6.99, 5.804, 16.189], [3.676, 9.907, 20.991], [6.409, 4.846, 24.215], [10.358, 3.096, 24.574], [1.153, 4.844, 24.209], [10.097, 0.811, 18.473], [5.946, 3.355, 15.62], [3.996, 6.748, 21.021], [5.153, 1.353, 22.636], [5.154, 8.347, 22.635], [7.557, 6.597, 24.629], [2.299, 6.597, 24.635], [4.716, 1.35, 19.256], [7.873, 8.346, 22.811], [10.4, 1.35, 22.617], [8.296, 4.962, 18.257], [1.278, 2.556, 20.156], [10.401, 8.35, 22.619], [7.12, 8.805, 15.837], [3.022, 4.837, 19.166], [6.41, 8.344, 24.213], [6.581, 7.503, 17.205], [7.557, 3.098, 24.631], [1.152, 8.348, 24.206], [5.545, 6.546, 18.989], [3.742, 10.1, 23.118], [5.113, 10.1, 24.59], [6.561, 0.992, 14.768], [2.298, 10.097, 24.639], [1.092, 9.818, 18.291], [8.611, 6.593, 20.953], [3.052, 1.278, 20.16], [7.122, 1.948, 17.847], [10.359, 6.598, 24.573], [5.113, 6.598, 24.595], [3.624, 3.226, 21.045], [4.715, 8.376, 19.719], [8.008, 3.148, 13.906], [1.61, 8.355, 20.839], [8.187, 7.948, 18.272], [1.672, 4.61, 20.572], [8.99, 3.097, 23.099], [10.225, 1.272, 20.44], [2.625, 1.349, 22.824], [10.401, 4.845, 22.621], [6.555, 4.1, 20.17], [2.628, 8.35, 22.825], [5.151, 4.851, 22.636], [1.254, 10.462, 20.521], [10.357, 10.102, 24.572], [7.872, 1.346, 22.82], [2.374, 0.888, 18.14], [7.46, 3.663, 17.001], [10.452, 8.453, 19.562], [5.1, 8.84, 17.797], [8.024, 8.323, 13.912], [0.305, 8.211, 14.585], [6.681, 1.463, 20.424], [9.637, 10.125, 14.065], [6.07, 10.131, 13.048], [7.689, 2.583, 11.506], [0.493, 1.855, 14.427], [6.503, 9.145, 20.191], [5.072, 0.714, 17.049], [10.228, 6.628, 17.708], [2.561, 8.48, 19.075], [0.87, 2.958, 17.646], [0.392, 8.961, 16.707], [1.323, 6.485, 21.079], [1.572, 5.854, 14.454], [7.138, 5.708, 14.109], [8.632, 0.207, 16.34], [9.589, 6.199, 12.651], [0.042, 4.74, 19.405]]}, "structure_after_r2SCAN": {"cell_angstrom": [10.5, 10.5, 30.0], "elements": "O O O O O Si Si O O O O O O O Si O O Si O O O Si Si Si Si O O Si O O O Si O Si O O O O O O O Si O O O Si O Si O O Si Si O O Si O Si O O Si Si O O O Si O Si O O Si O Si Hf Hf Hf Hf Hf O O O O Hf O O Hf O Hf Hf Hf O O O O Hf O Hf O O O O O O O O O O O O O O O Hf Hf O Hf O Hf O O O Hf O Hf O O O O Hf O Hf O Hf Hf Hf O O O O O O O O O Hf O O Ag Ag Sr O Ag Sr O O Sr Sr O Sr O O Ag Ag Sr Ag O", "tags": "111011110011111000011110100010110000011011011000010000010010110001100001212121212122212122111222111222212211211212212212111122111111212212212211111111111111111111111", "positions_angstrom": [[3.986, 9.1, 12.296], [2.533, 7.745, 10.609], [2.091, 4.777, 10.181], [6.349, 4.383, 5.839], [6.904, 9.054, 9.223], [3.544, 7.545, 11.895], [1.852, 3.819, 11.466], [4.902, 6.737, 11.562], [3.03, 7.819, 6.191], [0.044, 4.913, 8.57], [0.069, 0.444, 9.747], [5.669, 2.882, 13.032], [7.606, 0.045, 11.346], [7.235, 5.354, 11.813], [3.041, 10.382, 11.912], [4.617, 9.996, 6.36], [5.6, 1.878, 5.845], [1.66, 4.864, 8.626], [2.139, 3.711, 7.594], [2.755, 6.977, 13.133], [7.266, 7.946, 11.552], [4.441, 2.598, 12.002], [2.494, 8.935, 9.492], [7.954, 4.515, 6.103], [6.458, 6.567, 11.099], [3.749, 8.804, 8.54], [10.024, 2.492, 7.525], [2.183, 3.877, 5.973], [7.229, 2.804, 9.32], [4.959, 3.397, 7.919], [1.632, 10.307, 12.713], [0.119, 1.775, 10.573], [3.728, 3.622, 5.543], [8.817, 10.15, 6.239], [9.662, 0.844, 5.508], [1.021, 2.878, 5.377], [1.15, 9.013, 8.538], [3.87, 1.147, 12.432], [6.49, 6.5, 9.472], [2.187, 6.271, 8.031], [0.621, 4.174, 12.474], [6.663, 2.519, 14.331], [5.723, 0.973, 8.318], [9.329, 8.726, 10.123], [2.721, 10.313, 10.336], [6.803, 7.678, 8.39], [1.872, 5.429, 5.564], [10.202, 9.527, 9.022], [5.679, 7.827, 7.221], [1.611, 2.336, 10.81], [5.149, 3.364, 6.291], [10.038, 2.383, 5.897], [9.385, 9.998, 7.741], [8.171, 4.303, 7.719], [5.798, 0.552, 6.736], [4.945, 2.521, 10.475], [9.48, 3.697, 8.467], [8.848, 3.365, 5.357], [10.053, 1.449, 12.093], [4.233, 8.568, 7.026], [7.786, 9.192, 10.583], [9.691, 2.988, 9.986], [7.244, 10.468, 6.356], [8.555, 5.945, 5.587], [9.135, 7.288, 6.306], [3.281, 3.709, 12.248], [5.745, 2.454, 9.001], [8.223, 7.359, 7.665], [0.26, 7.228, 6.484], [1.817, 6.752, 6.519], [8.934, 8.699, 5.505], [0.272, 0.509, 13.269], [1.624, 1.079, 23.782], [9.148, 4.49, 19.714], [4.218, 2.83, 22.698], [8.806, 8.2, 19.748], [9.467, 6.329, 22.674], [9.316, 2.721, 16.098], [3.102, 4.578, 22.402], [9.421, 2.615, 20.495], [8.347, 4.58, 22.39], [5.309, 4.787, 19.746], [5.589, 2.834, 24.171], [8.031, 9.824, 24.208], [6.883, 1.078, 23.794], [9.355, 10.007, 20.555], [4.219, 6.331, 22.695], [10.074, 3.316, 14.394], [9.465, 9.829, 22.673], [2.776, 2.827, 24.219], [0.696, 4.491, 15.528], [7.273, 5.695, 15.9], [4.24, 9.736, 20.577], [6.884, 4.579, 23.791], [10.834, 2.829, 24.149], [1.628, 4.577, 23.784], [10.598, 0.538, 18.081], [6.156, 3.169, 15.712], [4.44, 6.421, 20.62], [5.628, 1.086, 22.212], [5.629, 8.079, 22.211], [8.032, 6.329, 24.205], [2.774, 6.33, 24.211], [5.147, 1.256, 18.83], [8.348, 8.079, 22.387], [10.876, 1.083, 22.193], [8.884, 4.782, 17.83], [1.751, 2.313, 19.74], [10.876, 8.083, 22.194], [7.186, 8.814, 15.553], [3.586, 4.608, 18.724], [6.885, 8.077, 23.789], [6.91, 7.39, 16.897], [8.032, 2.83, 24.207], [1.628, 8.08, 23.782], [6.106, 6.337, 18.684], [4.217, 9.832, 22.694], [5.588, 9.832, 24.166], [6.817, 0.952, 14.55], [2.773, 9.83, 24.215], [1.582, 9.533, 17.897], [9.077, 6.337, 20.514], [3.522, 1.046, 19.749], [7.584, 1.475, 17.638], [10.835, 6.33, 24.149], [5.588, 6.331, 24.171], [4.088, 3.005, 20.633], [5.127, 8.118, 19.468], [8.094, 3.2, 13.799], [1.936, 8.044, 20.467], [8.622, 7.853, 17.797], [2.258, 4.342, 20.161], [9.465, 2.83, 22.674], [10.709, 1.002, 20.04], [3.1, 1.082, 22.399], [10.876, 4.578, 22.196], [7.061, 3.757, 19.31], [3.103, 8.083, 22.401], [5.626, 4.584, 22.211], [1.728, 10.19, 20.131], [10.832, 9.835, 24.148], [8.347, 1.079, 22.396], [2.86, 0.593, 17.737], [7.62, 3.347, 17.133], [10.867, 8.184, 19.146], [5.359, 8.572, 17.547], [8.405, 8.113, 13.814], [0.871, 8.109, 14.128], [7.12, 1.054, 20.048], [9.82, 9.888, 13.86], [6.171, 9.824, 13.193], [7.696, 2.44, 11.466], [0.642, 1.629, 14.401], [6.96, 8.929, 19.773], [5.41, 0.347, 16.682], [10.652, 6.403, 17.226], [2.983, 8.191, 18.775], [1.276, 2.652, 17.247], [0.9, 8.688, 16.304], [1.771, 6.173, 20.7], [1.9, 5.607, 14.315], [7.28, 5.616, 13.891], [8.944, 0.005, 16.174], [9.78, 6.073, 12.534], [0.583, 4.483, 19.015]]}, "run_times": ["melt and quench of 2 cells with the learned potential PET-MAD, 64 runs (165 atoms): 2,866 to 7,043 s each on 4 vCPUs (AMD EPYC, Intel Xeon).", "r²SCAN relaxation, 124 runs (165 atoms): 115 to 1,288 s each on 16 vCPUs (AMD EPYC, Intel Xeon).", "HSE06 single point, 4 runs (165 atoms): 513 to 999 s each on 16 vCPUs (AMD EPYC, Intel Xeon)."]}